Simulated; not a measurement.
{"formula": "AgC3N2H6S", "space_group": "P-1", "property": "doping limits", "method": {"name": "r²SCAN+rVV10 supercells of the charged native defects, at one k-point, corrected for their size, and set against HSE06's band edges", "program": "VASP 6.6.1, with our DFT code for the band edges and the permittivity, and pydefect 0.10.1 for the correction", "known_error": "Where two crystals' limits differed by 0.75 eV or more, the one with the lower value had reached the higher measured carrier density in 26 of 26 p-type pairs, mostly against three oxides, and 36 of 47 n-type ones, and in wide gaps the limits can be too hopeful by 0.7 eV or more."}, "notes": ["A limit is the Fermi level at which the first of these native defects costs nothing, and says nothing of whether a dopant dissolves or is shallow.", "The remaining notes are on the crystal's structure and ground state.", "r²SCAN+rVV10 puts Cu's and Ag's filled d levels too high, so such a compound's gap is typically 0.6 to 1.1 eV too narrow, and can close."], "caution": "Some of these results are doubtful; see the notes after them.", "values": {"host_band_gap_eV": 4.41, "p_type_limit_above_valence_band_eV": null, "n_type_limit_below_conduction_band_eV": 1.94, "growth_for_these_limits": "the only one that competing phases leave"}, "structure": {"cell": {"a": 5.909, "b": 6.994, "c": 7.371, "alpha": 73.72, "beta": 70.31, "gamma": 81.85}, "sites": [["Ag", "2i", 0.0287, 0.1491, 0.1051], ["C", "2i", 0.3915, 0.7541, 0.1337], ["C", "2i", 0.4621, 0.0629, 0.4116], ["C", "2i", 0.4997, 0.7169, 0.6337], ["N", "2i", 0.2424, 0.6766, 0.6912], ["N", "2i", 0.3988, 0.2592, 0.9345], ["H", "2i", 0.1904, 0.7002, 0.5679], ["H", "2i", 0.2215, 0.5295, 0.7613], ["H", "2i", 0.2708, 0.0466, 0.4383], ["H", "2i", 0.3956, 0.3421, 0.4953], ["H", "2i", 0.4381, 0.9907, 0.7216], ["H", "2i", 0.4358, 0.3632, 0.242], ["S", "2i", 0.0977, 0.7668, 0.2354]], "relaxed_in": "r²SCAN+rVV10", "starting_structure": "a measured one from the Crystallography Open Database"}, "ground_state": {"method": "r²SCAN+rVV10", "program": "our DFT code", "energy_above_hull_meV_per_atom": 168, "magnetic_order": "none"}, "notes_on_the_results": {"notes": ["The limits are from vacancies of Ag, C, N, H and S; the vacancies of whole SCN and C₄N₂H₁₂ groups; interstitial Ag, C, N, H and S; the antisites Ag on C, Ag on N, Ag on H, Ag on S, C on Ag, C on N, C on H, C on S, N on Ag, N on C, N on H, N on S, H on Ag, H on C, H on N, H on S, S on Ag, S on C, S on N and S on H. Of the sites of H, only three were calculated. Net charges are in brackets, with any spin. The elements' usual charges are no guide here, so each is taken with its electrons paired at growing charges of both signs, up to one that is too great for it, and beyond 4 only as far as its ions' full charges lead. Unpaired electrons are tried where one of those states has a level for them. A listed state needn't be the defect's stable one anywhere in the gap, and at a high charge may include carriers that the host traps beside it. A defect that rebuilds its bonds in a way that wasn't calculated may cost less, which would make a limit too hopeful. No group was calculated as an interstitial. The supercell has 104 atoms, and its images lie 9.8 Å apart. There, at one mean-value k-point, away from Γ, VASP relaxed 496 defect structures with PBEsol, and then, with r²SCAN+rVV10, each defect's best at each charge that it held. A relaxation stops, often at its first step in the second functional, once it is predicted to gain under 4 meV more in the first or 8 meV in the second, and that gain is counted. One that runs out of steps may have up to 50 meV left. The size correction (after Kumagai and Oba) uses a static permittivity of 3.7 to 5.5 by axis.", "Aligned by the mean electrostatic potential, HSE06's valence-band top lies 0.56 eV below r²SCAN+rVV10's, and its conduction-band bottom 0.43 eV above r²SCAN+rVV10's, whose gap is 3.42 eV with the supercell's settings. The chemical potentials are bounded by the crystal's competing phases, calculated in our DFT code with r²SCAN+rVV10 at 0 K, and by H₂ and N₂ at 1000 K and 1 bar, with free energies from CODATA and the NIST-JANAF tables. Any lower form of its own formula is ignored. These energies put the crystal 168 meV per atom above its competing phases of other formulas, so it is taken as level with them, which narrows the chemical potentials' range or fixes them. No growth is in equilibrium with so unstable a crystal. Its own atoms' chemical potentials are on average 0.17 eV higher than those that are used, and one element's may be many times that, which could shift a limit either way.", "p-type limit: not settled, since the atoms didn't settle around one form of H on C (+), which might pin first. The structures that did settle put it at 1.28 eV or more, counted from the valence-band top into the gap. With the Fermi level at that value, the SCN vacancy (+) costs nothing. This is with chemical potentials, counted from the elements at 0 K, of 0.00 eV for Ag, 0.00 eV for C, −0.13 eV for N, −0.44 eV for H and −0.32 eV for S, in equilibrium with elemental Ag, elemental C, solid Ag₂S from the Materials Project, solid C₃H₆N₆ and solid (NH₄)₂S from OQMD. By these energies the crystal can't form from H₂ and N₂ at 1000 K and 1 bar (−0.71 eV for H and −1.03 eV for N). The limit depends on how stable solid (NH₄)₂S really is, for which only a predicted structure was used.", "In that growth, with the Fermi level at the valence-band top, the formation energies, in the order in which the donors would pin it, are −1.28 eV for the SCN vacancy (+), −1.21 eV for N on C (+), −0.91 eV for interstitial H (+), −0.45 eV for the H vacancy (+), −0.23 eV for interstitial Ag (+), −0.20 eV for S on N (+), 0.01 eV for Ag on S (+), 0.07 eV for H on S (+), 0.90 eV for S on C (2+), 0.50 eV for H on C (+), 0.52 eV for the N vacancy (+), 1.19 eV for the C vacancy (2+), 0.75 eV for the C vacancy (+, spin 1/2), 1.56 eV for Ag on C (2+, spin 1/2), 1.93 eV for H on N (2+), 1.12 eV for interstitial S (+, spin 1/2), 1.20 eV for interstitial N (+), 1.26 eV for Ag on C (+, spin 1), 2.62 eV for interstitial S (2+), 1.69 eV for S on Ag (+), 1.71 eV for C on N (+), 1.74 eV for H on N (+, spin 1/2), 3.64 eV for interstitial C (2+), 3.72 eV for N on H (2+), 6.12 eV for Ag on C (3+), 2.17 eV for N on H (+, spin 1/2), 2.20 eV for interstitial C (+, spin 1/2), 4.63 eV for C on S (2+), 2.38 eV for N on S (+), 2.43 eV for C on H (+), 3.03 eV for C on S (+, spin 1/2) and 3.54 eV for N on Ag (+, spin 1/2). Where a defect costs more at a greater charge, by these energies it never takes that charge with the Fermi level in the gap. For a lower form of interstitial Ag (+), a lower form of interstitial C (2+), interstitial N (3+), a lower form of interstitial S (2+), a lower form of Ag on C (+, spin 1), a lower form of Ag on C (3+), Ag on N (2+), Ag on H (2+), C on Ag (+), C on Ag (3+), a lower form of C on H (+), C on H (3+), C on H (2+), a lower form of H on N (2+), a lower form of S on C (2+), S on H (+) and S on H (2+) there is only a rough estimate from PBEsol, by which each would pin the Fermi level later. Around the SCN vacancy (+), one Ag atom nearby moves 1.0 Å.", "n-type limit: 1.94 eV, counted from the conduction-band bottom into the gap. With the Fermi level there, the Ag vacancy (−) costs nothing. This is in the same growth.", "In that growth, with the Fermi level at the conduction-band bottom, the formation energies, in the order in which the acceptors would pin it, are −1.94 eV for the Ag vacancy (−), −1.52 eV for N on C (−), −1.13 eV for N on S (−), −0.87 eV for S on Ag (−), −0.86 eV for the H vacancy (−), −0.78 eV for H on C (−), −1.29 eV for N on C (2−, spin 1/2), −0.63 eV for interstitial H (−), −0.62 eV for S on C (−, spin 1/2), −1.03 eV for H on Ag (2−), −0.48 eV for S on H (−), −0.32 eV for C on N (−), −0.64 eV for S on C (2−), −0.45 eV for N on H (2−), 0.02 eV for H on N (2−), 0.08 eV for interstitial Ag (2−, spin 1/2), 0.12 eV for S on N (−), 0.14 eV for H on S (−), 0.28 eV for interstitial C (2−), 0.53 eV for C on S (2−), 1.36 eV for Ag on H (2−), 1.39 eV for the N vacancy (2−, spin 1/2), 1.48 eV for Ag on N (2−), 0.77 eV for interstitial C (−, spin 1/2), 0.79 eV for Ag on S (−), 1.10 eV for interstitial N (−), 1.20 eV for H on N (−, spin 1/2), 1.24 eV for C on S (−, spin 1/2), 1.25 eV for the N vacancy (−, spin 1), 1.31 eV for interstitial Ag (−), 1.43 eV for Ag on C (−, spin 1), 1.61 eV for Ag on H (−, spin 1/2), 2.07 eV for C on H (−), 2.09 eV for C on Ag (−) and 2.71 eV for Ag on N (−, spin 1/2). Where a defect costs more at a greater charge, by these energies it never takes that charge with the Fermi level in the gap. For the C vacancy (2−), the C vacancy (4−), a lower form of the N vacancy (−, spin 1), the N vacancy (3−), the H vacancy (3−), the S vacancy (2−), the SCN vacancy (−), the SCN vacancy (3−), the C₄N₂H₁₂ vacancy (2−), the C₄N₂H₁₂ vacancy (4−), interstitial Ag (3−), a lower form of interstitial N (−), interstitial N (3−), interstitial H (3−), interstitial S (2−), a lower form of Ag on C (−, spin 1), Ag on C (3−), Ag on C (2−), a lower form of Ag on N (2−), Ag on N (3−), a lower form of Ag on H (2−), a lower form of C on Ag (−), C on Ag (3−), C on Ag (2−), C on N (3−), a lower form of C on H (−), C on H (3−), a lower form of C on S (2−), N on Ag (2−), N on C (3−), a lower form of N on H (2−), N on H (4−), N on H (−), H on Ag (4−), H on Ag (−), H on C (3−), a lower form of H on N (2−), S on Ag (3−), a lower form of S on N (−), S on N (3−), S on N (2−) and a lower form of S on H (−) there is only a rough estimate from PBEsol, by which each would pin the Fermi level later. Around the Ag vacancy (−), its 2 nearest N (at first 2.24 to 2.27 Å away) move about 0.05 Å outwards, and its nearest S (at first 2.60 Å away) moves about 0.05 Å outwards.", "HSE06 often falls short in a gap this wide. DD-RSH-CAM, a hybrid whose exact exchange follows the crystal's screening in r²SCAN, puts the band edges 6.2 eV apart, by our DFT code and without spin–orbit coupling. With its edges in place of HSE06's, the same defects would give an n-type limit of 2.66 eV. In our tests on four oxides and nitrides, published n-type limits lay within about 0.2 eV of DD-RSH-CAM's, and three p-type ones between the two hybrids'.", "The Ag vacancy (+), the C vacancy (4+), the C vacancy (3+), the N vacancy (3+), the H vacancy (3+), the H vacancy (2+), the S vacancy (2+), the S vacancy (+), the SCN vacancy (3+), the C₄N₂H₁₂ vacancy (2+), the C₄N₂H₁₂ vacancy (+), interstitial Ag (3+), interstitial Ag (2+), interstitial C (4+), interstitial C (3+), interstitial H (3+), interstitial H (2+), interstitial S (4+), interstitial S (3+), Ag on N (4+), Ag on H (4+), Ag on H (3+), Ag on S (3+), C on N (3+), C on N (2+), C on S (4+), C on S (3+), N on Ag (2+), N on C (3+), N on C (2+), N on H (4+), N on H (3+), N on S (3+), N on S (2+), H on Ag (2+), H on Ag (+), H on C (3+), H on C (2+), H on N (4+), H on N (3+), H on S (3+), H on S (2+), S on Ag (3+), S on C (4+), S on C (+), S on C (3+), S on N (3+), S on N (2+) and S on H (3+) are left out, since each doesn't hold that charge here, and takes electrons from the valence band or from distant atoms. The Ag vacancy (3−), the S vacancy (4−), the C₄N₂H₁₂ vacancy (6−), interstitial C (4−), interstitial S (4−), Ag on N (4−), Ag on H (4−), Ag on S (3−), C on H (2−), C on S (4−), N on Ag (4−), N on C (5−), N on S (3−), N on S (2−), H on N (4−), H on S (3−), H on S (2−), S on C (4−) and S on H (3−) are left out, since each doesn't hold that charge here, and gives electrons to the conduction band or to distant atoms. Whether a defect holds a charge was tested only in PBEsol or r²SCAN, so a state that is left out might be held with the Fermi level between r²SCAN's band edge and HSE06's. One of the runs for interstitial N (3−) gave no usable energy, so a cheaper form may have been missed. A hole or an electron in a wide orbital that is made of a band's own states is taken to move with that band's edge from r²SCAN to HSE06. The formation energies above include that change, which is 1.12 eV for interstitial C (2+), 1.12 eV for interstitial S (2+), 1.12 eV for Ag on C (3+), 1.12 eV for C on S (2+), 1.12 eV for N on H (2+) and 1.12 eV for N on S (+).", "The remaining notes are on the crystal's structure and ground state.", "Its volume ends 6% smaller than in the measured structure from which it began. The calculation leaves out thermal and zero-point expansion."]}, "run_times": {"this_property": ["Our DFT code, r²SCAN single point (26 atoms, 36 k-points): 14 s on 4 vCPUs (AMD EPYC).", "Our DFT code, r²SCAN single point (26 atoms, 175 k-points): 17 s on 16 vCPUs (AMD EPYC).", "Our DFT code, r²SCAN single point with band energies, 2 runs (26 atoms, 36 k-points): 8 s (bands at 156 k-points) and 10 s (bands at 59 k-points) on 16 vCPUs (AMD EPYC).", "Our DFT code, HSE06 single point with band energies (26 atoms, 24 k-points, bands at 2 k-points): 87 s on 16 vCPUs (AMD EPYC).", "Our DFT code, r²SCAN single point with band energies (26 atoms, 75 k-points, bands at 4 k-points): 8 s on 16 vCPUs (AMD EPYC).", "Our DFT code, r²SCAN DFPT Γ-point phonons, permittivity and Born charges with their ground state (26 atoms, 36 k-points, further k-points of its own for the field's response): 53 s on 16 vCPUs (AMD EPYC).", "pydefect, finite-size charge corrections, 572 runs: 2 to 4 s each on 4 vCPUs, summing to 22 min.", "Our DFT code, r²SCAN DFPT permittivity and Born charges with their ground state (26 atoms, 36 k-points, further k-points of its own for the field's response): 9 s on 16 vCPUs (AMD EPYC).", "Our DFT code, RPA@r²SCAN dielectric matrix at one q-point with its ground state (26 atoms, 2 k-points, 1,147 empty bands, 150 eV screening cutoff): 19 s on 16 vCPUs (AMD EPYC).", "Our DFT code, DD-RSH-CAM single point (26 atoms, 24 k-points): 94 s on 16 vCPUs (Intel Xeon).", "Our DFT code, DD-RSH-CAM's screened stand-in single point with band energies (26 atoms, 24 k-points, bands at 2 k-points): 84 s on 16 vCPUs (Intel Xeon).", "Its runs, timed or not, include those on the perfect crystal, and any on an element, but not those behind its hull of competing phases."]}}